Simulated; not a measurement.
{"formula": "TaV2", "space_group": "Fd-3m", "property": "the elastic constants, and the bulk, shear and Young's moduli", "method": {"name": "small strains, starting from the crystal as relaxed in PBEsol", "program": "our DFT code", "run_in": "PBEsol", "as_run": ["Our DFT code strained the relaxed crystal, in PBEsol."], "in_general": "The cell is strained slightly along each independent direction, its atoms are relaxed, and the elastic constants are read from the stresses, in the ground state's own method and magnetic order. The moduli are Hill's means for a dense polycrystal at 0 K. They say how a perfect crystal gives at first, and nothing of when it yields or breaks. Our DFT code, VASP or ABINIT gives the forces and stresses, and our own scripts fit the constants to them. Outside our DFT code they also relax the atoms, and they correct VASP's stress for its cutoff."}, "notes": ["Our DFT code strained the relaxed crystal, in PBEsol."], "structure": {"origin_choice": 2, "cell": {"a": 7.051}, "sites": [["Ta", "8a", 0.125, 0.125, 0.125], ["V", "16d", 0.5, 0.5, 0.5]], "relaxed_in": "PBEsol", "starting_structure": "a measured one from the Crystallography Open Database"}, "values": {"bulk_modulus_in_GPa": 212, "shear_modulus_in_GPa": 37, "Young's_modulus_in_GPa": 104}, "notes_on_the_results": {"notes": ["Elastic constants in GPa (atoms relaxed under strains of about 2%): C₁₁ = 274, C₁₂ = 181, C₄₄ = 31.5.", "A polycrystal, by Hill's mean: bulk modulus 212 GPa, shear modulus 36.7 GPa, Young's modulus 104 GPa, Poisson's ratio 0.42."]}, "run_times": {"this_calculation": ["Our DFT code, PBEsol relaxation in a fixed cell for the elastic constants, 2 runs (6 atoms, 14×14×14 k-mesh, 3 steps): 26 to 32 s each on 16 vCPUs (Intel Xeon)."]}}